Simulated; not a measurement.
{"formula": "Y2Pd2In", "space_group": "P4/mbm", "property": "Bader charges", "method": {"name": "r²SCAN, with Bader's analysis of the density", "program": "our DFT code", "known_error": "In our tests on over 100 crystals, our DFT code's and VASP's mean charges of an element differed by 0.01 e in the median, and by about 0.3 e at most, in perchlorates, where our DFT code's match a calculation with all the electrons."}, "notes": ["A Bader charge is not an oxidation state: in a salt it's usually smaller, and in an alloy it also counts how the atoms share the space.", "Our own script averages the atoms' charges, and gives any maximum of the density on a bond between two like atoms of a non-metal or metalloid to those atoms.", "Electrons between the atoms, as in an electride, count as an atom's unless the density has a maximum there."], "caution": "The crystal's structure or ground state is in some doubt; see the notes after the results.", "structure": {"cell": {"a": 7.709, "c": 3.701}, "sites": [["Y", "4g", 0.1746, 0.6746, 0], ["Pd", "4h", 0.3726, 0.8726, 0.5], ["In", "2b", 0, 0, 0.5]], "relaxed_in": "r²SCAN", "starting_structure": "a calculated one from the Materials Project"}, "values": {"mean_charges_e": {"Y": 1.68, "Pd": -1.41, "In": -0.55}, "mean_basin_volumes_Å3": {"Y": 15.6, "Pd": 25.3, "In": 28.1}}, "ground_state": {"method": "r²SCAN", "program": "our DFT code", "energy_above_hull_meV_per_atom": 0, "magnetic_order": "none"}, "notes_on_the_results": {"notes": ["The remaining notes are on the crystal's structure and ground state.", "Learned potentials relaxed some other structures of this formula and put them higher, and DFT didn't calculate them, so one may still be lower."]}, "run_times": {"this_property": ["Our DFT code, r²SCAN single point with Bader charges (10 atoms, 400 k-points): 25 s on 4 vCPUs (AMD EPYC)."]}}